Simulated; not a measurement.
{"molecule": "ReBr3", "what": "How rhenium tribromide ionises, takes up an electron and breaks into ions, in the gas", "formula": "Br3Re", "about": "Each species is calculated as one molecule in vacuum, in its lowest form found. Molecules are chosen to fill series, and some have never been made.", "series": ["The ions of MBr3, in the gas", "The ions of ReX3, in the gas", "The ions of ReBrₙ, in the gas", "Ions by the loss of Br from MBr3, in the gas", "Ions by the loss of X from ReX3, in the gas", "Ions by the loss of Br from ReBrₙ, in the gas"], "method": {"program": "PySCF 2.15.1, with density fitting. Our own code converges most of its orbitals, by direct minimisation, moves the atoms, and does some of its sums in a faster order.", "structures": "Relaxed in ωB97X-D3(BJ) and def2-TZVP (def2-SVP on C and H past 12 atoms), with core potentials beyond Kr, and with diffuse s and p functions for an anion. Differences of its forces gave the harmonic vibrations. Hirshfeld's charges and spins rest on spherical, spin-restricted Hartree–Fock atoms in their ground configurations, with fractional fillings.", "search": "A neutral's shapes, conformers and spins were searched with the learned potential OrbMol-v2, and then with DFT. Each ion was relaxed in its likely spins, first in def2-SVP, from the neutral's structure, from forms that the potential proposed and, with up to 8 atoms, from stretched and bent ones. It's the lowest form that any start reached, even if its bonds changed. Other isomers weren't searched for, and may lie lower.", "energies": "Differences of single points on those structures, with all electrons and scalar relativity (X2C), in x2c-TZVPPall with diffuse s, p and d functions (on H, x2c-TZVPall with a diffuse s). Each electronic state is the lowest found in ωB97X-D3(BJ), and the other methods start from it. Open shells are unrestricted, and so is a singlet where that was found to lower it. The main method is ωB97M-V, whose VV10 term is added after convergence, and B2GP-PLYP is a double hybrid. Each species has the spin that is lowest in ωB97M-V, unless all three other functionals put another lower. PBE0, and r²SCAN more so, tend to spread a hole or an extra electron too widely, which makes such ions too stable. An anion counts only if it holds its electron, in ωB97M-V and at its own structure, since the energy of one that doesn't depends on the basis.", "CCSD(T)": "On BHandHLYP's determinant of the same state, in x2c-QZVPPall with diffuse s to f functions (on H, x2c-TZVPPall with diffuse s and p). The empty orbitals are cut to the natural ones with fillings over about 10⁻⁴, and MP2 adds the rest. The valence is correlated, with the outer core of groups 1 to 12 and the filled d shell of groups 13 and 14. It isn't extrapolated to a complete basis.", "shared_terms": "Every method's value includes the same spin–orbit shift, from two-component X2C with Boettger's screening, in a split-valence basis, with 30% exact and 70% non-collinear Slater exchange, whose spin part is scaled where a transition metal's spin would otherwise change. In tests that scaling itself lowered a state by up to 0.14 eV (2% of an ionisation energy), and which states had it isn't recorded. The shift can also miss much of a degenerate level's lowering, which matters most in small radicals of heavy metals. Adiabatic values and thresholds are for 0 K, with the same unscaled zero-point energies. Vertical ones have none. An affinity is positive where the anion lies below the neutral.", "neutrals_whose_search_was_refined_in_PBE0-D3(BJ)_in_dft": ["ReBr3", "ReBr2"]}, "checks_against_measurements": ["On 24 measured vertical ionisation energies of transition metals' compounds (d⁰ and d¹⁰ halides and oxides, metallocenes and two carbonyls), ωB97M-V is off by a mean of 0.22 eV (2.3%), which passes the limit of 5% that was set beforehand, as do its trends. It had no case like this one, so this counts as unchecked.", "On 23 measured adiabatic ionisation energies of transition metals' compounds (small oxides, carbonyls, Cp compounds and three monofluorides), ωB97M-V is off by a mean of 0.22 eV (2.9%), which passes the limit of 5% that was set beforehand, as do its trends. It had no case like this one, so this counts as unchecked.", "On 36 measured adiabatic electron affinities of transition metals' compounds (mostly oxides and carbonyls, with only two halides), ωB97M-V is off by a mean of 0.20 eV (9.8%), which passes the limit of 12% that was set beforehand, as do its trends. It had no case like this one, so this counts as unchecked.", "On 14 measured vertical detachment energies (two thirds of them of metal halides' closed-shell anions), ωB97M-V is off by a mean of 0.13 eV (2.7%), but that is too few to judge. It gave no value for 1 more. Its mean signed error is -2.0%, and its largest is 0.22 eV. Its differences between related molecules are 17% off, and 5 of the 5 that are clearly not zero have the right sign. The other methods' mean errors are PBE0-D3(BJ) 11.1% on 14, r²SCAN-D4 15.0% on 14, B2GP-PLYP-D3(BJ) 5.4% on 14, CCSD(T) 1.2% on 14.", "On 16 measured thresholds of dissociative ionisation (of halomethanes, three hydrides and three carbonyls), ωB97M-V is off by a mean of 0.25 eV (2.1%), which passes the limit of 3% that was set beforehand, as do its trends. It had no case like this one, so this counts as unchecked.", "Vertical affinities and the other thresholds have no check of their own."], "check_of_the_search": "120 of these molecules, of up to 25 atoms, were drawn at random and calculated again from other starts, with twice the search. Of 63 main-group ones, 59 kept their ionisation energies and adiabatic affinity within 0.05 eV (about 0.5% of an ionisation energy), and in 1 a value changed by over 0.2 eV or only one search found the ion. Of 57 with a transition metal, 54 kept their ionisation energies and adiabatic affinity within 0.05 eV (about 0.5% of an ionisation energy), and in none a value changed by over 0.2 eV or only one search found the ion.", "check_in_a_second_code": "Psi4 1.11 repeated ωB97M-V's single points for 56 small molecules drawn at random, from its own first guess and with no search for the electronic state. Of 99 adiabatic ionisation energies and affinities, 88 agree within 0.02 eV (about 0.2% of an ionisation energy, or 1% of an affinity), and 9 differ by over 0.1 eV. In 8 of those Psi4's total energies are the higher, as they would be if it stopped in a higher state. The median difference is 0.3 meV. ", "ionisation": {"vertical_ionisation_energy": {"eV": {"ωB97M-V": 8.66, "PBE0-D3(BJ)": 8.44, "r²SCAN-D4": 8.26, "B2GP-PLYP-D3(BJ)": 8.31, "CCSD(T)": 8.47}, "agreement": "They agree on its sign, and span 0.40 eV (5% of ωB97M-V's).", "of_which_eV": {"spin–orbit": -0.02}}, "adiabatic_ionisation_energy": {"eV": {"ωB97M-V": 8.11, "PBE0-D3(BJ)": 7.93, "r²SCAN-D4": 7.77, "B2GP-PLYP-D3(BJ)": 7.81, "CCSD(T)": 8.03}, "agreement": "They agree on its sign, and span 0.34 eV (4% of ωB97M-V's).", "of_which_eV": {"zero-point": 0.01, "spin–orbit": -0.02}}, "the_ion's_relaxation_from_the_neutral's_structure_in_ωB97M-V_eV": -0.55, "the_orbital_that_is_emptied_in_ωB97M-V": {"percent_on": {"Re 5d": 49, "Br 4p": 46}, "rms_radius_Å": 2.0, "without_that_electron_it_is_a": "quartet"}}, "attachment": {"vertical_electron_affinity": {"eV": {"ωB97M-V": 2.62, "PBE0-D3(BJ)": 2.39, "r²SCAN-D4": 2.37, "B2GP-PLYP-D3(BJ)": 2.54, "CCSD(T)": 2.56}, "agreement": "They agree on its sign, and span 0.25 eV (10% of ωB97M-V's).", "of_which_eV": {"spin–orbit": 0.23}}, "adiabatic_electron_affinity": {"eV": {"ωB97M-V": 2.7, "PBE0-D3(BJ)": 2.5, "r²SCAN-D4": 2.35, "B2GP-PLYP-D3(BJ)": 2.48, "CCSD(T)": 2.68}, "agreement": "They agree on its sign, and span 0.35 eV (13% of ωB97M-V's).", "of_which_eV": {"zero-point": 0.02, "spin–orbit": -0.08}}, "anion's_vertical_detachment_energy": {"eV": {"ωB97M-V": 3.16, "PBE0-D3(BJ)": 2.98, "r²SCAN-D4": 2.79, "B2GP-PLYP-D3(BJ)": 2.95, "CCSD(T)": 3.08}, "agreement": "They agree on its sign, and span 0.37 eV (12% of ωB97M-V's).", "of_which_eV": {"spin–orbit": -0.15}}, "the_ion's_relaxation_from_the_neutral's_structure_in_ωB97M-V_eV": -0.36, "the_extra_electron's_orbital_in_the_relaxed_anion_in_ωB97M-V": {"percent_on": {"Re 5d": 56, "Br 4p": 40}, "rms_radius_Å": 2.0, "without_that_electron_it_is_a": "quintet"}}, "breaking": {"a_threshold_is": "The least energy that an electron has to bring, for two parts at rest in their lowest forms. An ion can appear later than that, since no barrier or rate of breaking is calculated, and attachment happens only at the molecule's resonances, which aren't calculated either. A negative threshold means that the step gives out energy. To break a bond into neutrals or an ion pair, an electron usually has to excite the molecule first, which can take several eV more than the energy given. Only the breaks that are listed were calculated, and another, such as one within a ligand or the loss of H2 or HX, may need less.", "breaks": [{"parts": [{"species": "ReBr2", "name": "rhenium dibromide", "spins": {"ReBr2": "sextet", "ReBr2⁺": "quintet", "ReBr2⁻": "quintet"}, "in_ωB97M-V_eV": {"adiabatic ionisation energy": 8.73, "adiabatic electron affinity": 2.49}}, {"species": "Br", "name": "bromine atom", "spins": {"Br": "doublet", "Br⁺": "triplet", "Br⁻": "singlet"}, "in_ωB97M-V_eV": {"adiabatic ionisation energy": 11.71, "adiabatic electron affinity": 3.23}}], "thresholds": [{"bond dissociation energy at 0 K": "ReBr3 → ReBr2 + Br", "eV": {"ωB97M-V": 2.66, "PBE0-D3(BJ)": 2.79, "r²SCAN-D4": 2.95, "B2GP-PLYP-D3(BJ)": 2.85, "CCSD(T)": 2.59}, "agreement": "They agree on its sign, and span 0.36 eV (14% of ωB97M-V's).", "of_which_eV": {"zero-point": -0.02, "spin–orbit": -0.07}}, {"dissociative ionisation": "e⁻ + ReBr3 → ReBr2⁺ + Br + 2 e⁻", "eV": {"ωB97M-V": 11.39, "PBE0-D3(BJ)": 11.41, "r²SCAN-D4": 11.43, "B2GP-PLYP-D3(BJ)": 11.42, "CCSD(T)": 11.37}, "agreement": "They agree on its sign, and span 0.06 eV (1% of ωB97M-V's).", "of_which_eV": {"zero-point": -0.02, "spin–orbit": -0.15}, "dissociation_energy_of_ReBr3⁺_into_these_in_ωB97M-V_eV": 3.28}, {"dissociative ionisation": "e⁻ + ReBr3 → ReBr2 + Br⁺ + 2 e⁻", "eV": {"ωB97M-V": 14.37, "PBE0-D3(BJ)": 14.54, "r²SCAN-D4": 14.76, "B2GP-PLYP-D3(BJ)": 14.52, "CCSD(T)": 14.26}, "agreement": "They agree on its sign, and span 0.50 eV (3% of ωB97M-V's).", "of_which_eV": {"zero-point": -0.02, "spin–orbit": -0.12}, "dissociation_energy_of_ReBr3⁺_into_these_in_ωB97M-V_eV": 6.25}, {"dissociative attachment": "e⁻ + ReBr3 → ReBr2⁻ + Br", "eV": {"ωB97M-V": 0.17, "PBE0-D3(BJ)": 0.69, "r²SCAN-D4": 0.97, "B2GP-PLYP-D3(BJ)": 0.5, "CCSD(T)": 0.28}, "agreement": "They agree on its sign, and span 0.80 eV (471% of ωB97M-V's).", "of_which_eV": {"zero-point": -0.03, "spin–orbit": -0.07}, "dissociation_energy_of_ReBr3⁻_into_these_in_ωB97M-V_eV": 2.87}, {"dissociative attachment": "e⁻ + ReBr3 → ReBr2 + Br⁻", "eV": {"ωB97M-V": -0.57, "PBE0-D3(BJ)": -0.48, "r²SCAN-D4": -0.38, "B2GP-PLYP-D3(BJ)": -0.38, "CCSD(T)": -0.67}, "agreement": "They agree on its sign, and span 0.29 eV (51% of ωB97M-V's).", "of_which_eV": {"zero-point": -0.02, "spin–orbit": 0.09}, "dissociation_energy_of_ReBr3⁻_into_these_in_ωB97M-V_eV": 2.13}, {"ion pair": "e⁻ + ReBr3 → ReBr2⁺ + Br⁻ + e⁻", "eV": {"ωB97M-V": 8.16, "PBE0-D3(BJ)": 8.15, "r²SCAN-D4": 8.1, "B2GP-PLYP-D3(BJ)": 8.19, "CCSD(T)": 8.11}, "agreement": "They agree on its sign, and span 0.09 eV (1% of ωB97M-V's).", "of_which_eV": {"zero-point": -0.02, "spin–orbit": 0.01}}]}], "notes": ["In ωB97M-V the lowest dissociative ionisation here is e⁻ + ReBr3 → ReBr2⁺ + Br + 2 e⁻, at 11.39 eV. It's the lowest in the other methods too.", "In ωB97M-V the lowest dissociative attachment here is e⁻ + ReBr3 → ReBr2 + Br⁻, at -0.57 eV. It's the lowest in the other methods too."]}, "structures": [{"species": "ReBr3", "spin": "quintet", "⟨S²⟩_in_ωB97M-V": 6.02, "spins_relaxed": ["singlet", "triplet", "quintet"], "electronic_energies_of_other_low_spins_over_this_one_eV": {"triplet": {"ωB97M-V": 0.35, "PBE0-D3(BJ)": 0.45, "r²SCAN-D4": 0.35, "B2GP-PLYP-D3(BJ)": 0.24}}, "in_ωB97X-D3(BJ)": {"parts": [{"part": "Re", "count": 1, "Hirshfeld_charge_e": 0.38, "Hirshfeld_spin": 3.36}, {"part": "Br", "count": 2, "distances_Å": {"Re–Br": 2.379}, "Hirshfeld_charge_e": -0.12, "Hirshfeld_spin": 0.23}, {"part": "Br", "count": 1, "distances_Å": {"Re–Br": 2.388}, "Hirshfeld_charge_e": -0.13, "Hirshfeld_spin": 0.18}], "angles_degrees": {"Br–Re–Br": [97, 132]}, "zero_point_energy_eV": 0.062, "harmonic_wavenumbers_cm⁻¹": "20 58 83 248 289 302", "atoms_Å": "Re 0.000 0.000 0.000; Br 1.241 -1.013 -1.759; Br 0.384 2.253 -0.661; Br -1.224 -0.933 1.825"}}, {"species": "ReBr3⁺", "spin": "quartet", "⟨S²⟩_in_ωB97M-V": 3.77, "spins_relaxed": ["doublet", "quartet", "sextet"], "starts_relaxed": {"by the learned potential": 54, "by DFT": 16}, "in_ωB97X-D3(BJ)": {"parts": [{"part": "Re", "count": 1, "Hirshfeld_charge_e": 0.53, "Hirshfeld_spin": 2.52}, {"part": "Br", "count": 3, "distances_Å": {"Re–Br": 2.291}, "Hirshfeld_charge_e": 0.15, "Hirshfeld_spin": 0.16}], "angles_degrees": {"Br–Re–Br": [120]}, "zero_point_energy_eV": 0.075, "harmonic_wavenumbers_cm⁻¹": "47 75 76 292 356 356", "atoms_Å": "Re 0.000 0.000 0.000; Br 1.076 -1.344 -1.512; Br 0.092 2.279 -0.225; Br -1.167 -0.934 1.737"}}, {"species": "ReBr3⁻", "spin": "sextet", "⟨S²⟩_in_ωB97M-V": 8.76, "spins_relaxed": ["doublet", "quartet", "sextet"], "electronic_energies_of_other_low_spins_over_this_one_eV": {"quartet": {"ωB97M-V": 0.28, "PBE0-D3(BJ)": 0.36, "r²SCAN-D4": 0.22, "B2GP-PLYP-D3(BJ)": 0.18}}, "starts_relaxed": {"by the learned potential": 54, "by DFT": 17}, "in_ωB97X-D3(BJ)": {"parts": [{"part": "Re", "count": 1, "Hirshfeld_charge_e": 0.17, "Hirshfeld_spin": 4.28}, {"part": "Br", "count": 3, "distances_Å": {"Re–Br": 2.521}, "Hirshfeld_charge_e": -0.39, "Hirshfeld_spin": 0.24}], "angles_degrees": {"Br–Re–Br": [117, 121, 122]}, "zero_point_energy_eV": 0.042, "harmonic_wavenumbers_cm⁻¹": "14i 15 49 193 206 213", "atoms_Å": "Re 0.000 0.000 0.000; Br 1.163 -1.558 -1.604; Br 0.090 2.496 -0.275; Br -1.252 -1.056 1.919"}}], "run_times": ["ωB97X-D3(BJ) relaxations of a neutral species, with its vibrations, and its single points in four functionals and with spin–orbit coupling, and its ions at that structure, its Hartree–Fock orbitals and its dipole in small fields, in PySCF (4 atoms): 1,318 s on 8 vCPUs (Intel Xeon).", "CCSD(T) in a quadruple-zeta basis, in PySCF, 6 runs (4 atoms): 545 to 1,155 s each on 16 vCPUs (AMD EPYC, Intel Xeon).", "search over the ions' shapes, conformers and spins, with the learned potential OrbMol-v2, 2 runs (3 to 4 atoms): 27 to 37 s each on 4 vCPUs (AMD EPYC).", "ωB97X-D3(BJ) relaxations of a cation, with its vibrations, and its single points in four functionals and with spin–orbit coupling, in PySCF (4 atoms): 1,724 s on 8 vCPUs (AMD EPYC).", "ωB97X-D3(BJ) relaxations of an anion, with its vibrations, and its single points in four functionals and with spin–orbit coupling, in PySCF (4 atoms): 2,405 s on 8 vCPUs (AMD EPYC).", "ωB97X-D3(BJ) relaxations of a neutral species, with its vibrations, and its single points in four functionals and with spin–orbit coupling, and its ions at that structure, its Hartree–Fock orbitals and its dipole in small fields, in PySCF, 2 runs (1 to 3 atoms): 18 to 887 s each on 4 vCPUs (AMD EPYC).", "CCSD(T) in a quadruple-zeta basis, in PySCF, 6 runs (3 atoms): 221 to 513 s each on 8 vCPUs (AMD EPYC).", "ωB97X-D3(BJ) relaxations of a cation, with its vibrations, and its single points in four functionals and with spin–orbit coupling, in PySCF, 2 runs (1 to 3 atoms): 17 to 1,205 s each on 4 vCPUs (AMD EPYC).", "ωB97X-D3(BJ) relaxations of an anion, with its vibrations, and its single points in four functionals and with spin–orbit coupling, in PySCF, 2 runs (1 to 3 atoms): 22 to 650 s each on 4 vCPUs (AMD EPYC).", "CCSD(T) in a quadruple-zeta basis, in PySCF, 3 runs (1 atoms): 13 to 16 s each on 4 vCPUs (AMD EPYC)."]}